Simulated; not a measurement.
{"step": "cyclo[CH2CH2CH2CH2CH2CH]* → cyclo[CH2CH2CH2CH2CHCH]* + H*", "face": "Mo₅Si₃(110)", "about": "Part of a network of reactions for the thermal atomic layer deposition of Mo5Si3 on itself. The slab was cut from the crystal at rev-vdW-DF2's lattice (a = 9.661, c = 4.905 Å), and is 6.8 Å thick, with its lowest 39% of atoms held and Si outermost. In rev-vdW-DF2 it had the lowest surface energy of 18 endings of 3 low-index faces that aren't polar, each in its smallest cell, at chemical potentials midway between those of the film's equilibria with its two neighbouring solids. In rev-vdW-DF2's tests of this slab with Cl, CO and an adatom, a finer k-mesh than the energies' moved an energy of adsorption by up to 0.01 eV (0.7%), a wider cell (where the site was the same) by 0.010 eV (0.5%), and more held layers by 0.11 eV (5.8%), where the percentages are of those energies' mean size.", "method": "Plane-wave PAW DFT in our DFT code. rev-vdW-DF2 made the structures and vibrations, from starts that learned potentials proposed, and r²SCAN+rVV10, optB88-vdW and RPBE are single points on those structures. optB88-vdW is close kin to rev-vdW-DF2, so their agreement shows little, and RPBE has no dispersion, so it binds large fragments too weakly. A star marks what is adsorbed. Each fragment is alone in its cell on a clean face, where a film that grows is crowded and rough. Energies are electronic, with no zero-point energy unless they say so. The slab is Mo30Si24, with its lowest 21 atoms held, in a cell of 1.01 nm² by 25 Å, with a dipole correction. Its k-mesh is 2×2 shifted for structures and 3×3 for energies, which are extrapolated from a Gaussian smearing of 0.2 eV. Each energy had a search for lower electronic states. rev-vdW-DF2's also tested for a magnet, and the other methods have spin only where it found one. Wavenumbers are with the slab held still, so by the reduced mass the stretch of a bond to one of its atoms is too low, by up to about half where that atom is much the lighter. Reactants and products are each at their lowest found, and apart, from runs that aren't among those timed here. Atoms count as bonded within 1.22 times the sum of their covalent radii plus 0.1 Å, and hollows of different stacking aren't told apart.", "search": "The learned potential PET-MAD began 18 scans and 40 guesses with the bonds half made, and refined the lowest, which it also tried at 24 other places. Another learned potential climbed from 32 copies of the lowest tops. DFT tried 4 of the lowest paths, and a lower one may exist. Moves between sites and conformers are taken to be faster than the step. One calculator jumped between all these structures, which is the likely cause of any warning on its trajectory's energy.", "known_errors": ["Against 15 barriers of small molecules on Ru, Rh, Ir and NiAl, derived from measurements (three are those of functionals that match molecular beams, one of them RPBE), the mean absolute error was 0.41 eV (46% of the mean size) in rev-vdW-DF2, 0.50 (55%) in r²SCAN+rVV10, 0.35 (39%) in optB88-vdW and 0.16 (18%) in RPBE. On average rev-vdW-DF2 put the 7 from the gas 0.56 eV (77%) too low, the 5 splittings on the surface 0.29 eV (31%) too low and the 3 recombinations 0.28 eV (22%) too high. In rev-vdW-DF2, 29 differences between them of over 0.2 eV (0.87 on average) were 58% off, and 86% had the right sign. So rev-vdW-DF2 missed our pass mark (0.2 eV and 25%, with differences under 50% off and 85% right in sign). RPBE met it. Trends between faces are barely tested. No measured case had a halogen, a precursor or a large ligand, or was on Mo or a silicide.", "A random 162 steps were searched again on PET-MAD alone, about three times as hard and from another seed. In rev-vdW-DF2 its top was over 0.1 eV lower (about 14% of a typical barrier) in 24, and that much higher in 11. Only 10 of the lower ones were converged saddles that lead to the products, and those were at most 0.5 eV lower.", "As a test of the program alone, VASP made r²SCAN+rVV10 single points on the same structures for 1099 steps of smaller fragments without spin. Its barriers differed from our DFT code's by a mean 0.004 eV (0.6% of their mean size), and by at most 0.03."], "outcome": "The top is a saddle that was converged on DFT's forces, with a negative curvature along its mode. DFT relaxations from its two sides gave the structures before and after it. Those could stop at 0.05 eV/Å, so either may be a shelf and no true minimum.", "top_above_the_reactants_eV": {"rev-vdW-DF2": 1.09, "r²SCAN+rVV10": 1.16, "optB88-vdW": 1.18, "RPBE": 1.44, "range": "0.35 eV, 29% of their mean size (0.09 eV without RPBE)"}, "reaction_energy_eV": {"rev-vdW-DF2": -0.43, "r²SCAN+rVV10": -0.5, "optB88-vdW": -0.38, "RPBE": -0.03, "range": "0.47 eV, 140% of their mean size (0.12 eV without RPBE)", "signs": "too near zero to tell"}, "rates": {"about": "By transition-state theory, at kT/h over the highest in free energy of the top and the two sides, with no tunnelling, diffusion or count of equivalent paths. Where two fragments meet, a constant is per site, and is to be multiplied by both coverages. The adsorbate's atoms vibrate harmonically on a rigid slab, with imaginary modes and those under 50 cm⁻¹ raised to that, which understates the entropy of what is loosely bound.", "°C": [200, 300, 400], "forward": {"rev-vdW-DF2_zero_point_change_to_the_top_eV": -0.18, "rev-vdW-DF2_prefactor_over_the_top_at_300_°C_per_s": "2.3e+12", "log10_rate_constant_per_s": {"rev-vdW-DF2": [2.6, 4.3, 5.6], "r²SCAN+rVV10": [1.8, 3.7, 5.1], "optB88-vdW": [1.7, 3.6, 5.0], "RPBE": [-1.1, 1.3, 3.0], "range": [3.7, 3.0, 2.6], "range_without_RPBE": [0.9, 0.7, 0.6]}}, "backward": {"rev-vdW-DF2_zero_point_change_to_the_top_eV": -0.04, "rev-vdW-DF2_prefactor_over_the_top_at_300_°C_per_s": "1.4e+13", "log10_rate_constant_per_s": {"rev-vdW-DF2": [-2.7, 0.1, 2.1], "r²SCAN+rVV10": [-4.2, -1.1, 1.1], "optB88-vdW": [-3.1, -0.2, 1.8], "RPBE": [-2.1, 0.6, 2.5], "range": [2.1, 1.7, 1.4], "range_without_RPBE": [1.5, 1.2, 1.0]}}}, "in_rev-vdW-DF2": {"apart": {"cyclo[CH2CH2CH2CH2CH2CH]*": "C to 1 Si", "cyclo[CH2CH2CH2CH2CHCH]*": "C to 1 Si (×2)", "H*": "H to 2 Mo"}, "along_the_path": {"before": {"eV_against_the_top_on_the_structures_mesh": -1.06, "parting_C15–H16_Å": 1.1, "bonded": "C to 1 Si"}, "top": {"eV_against_the_top_on_the_structures_mesh": 0.0, "parting_C15–H16_Å": 1.67, "bonded": "C to 1 Si; C to 1 Mo; H to 2 Mo"}, "after": {"eV_against_the_top_on_the_structures_mesh": -0.06, "parting_C15–H16_Å": 2.04, "bonded": "C to 1 Si; C to 1 Mo; H to 2 Mo"}}, "at_the_top": {"bonds_to_the_slab_Å": {"C1–Si(s)": [1.95], "C15–Mo(s)": [2.42], "H16–Mo(s)": [1.79, 2.0]}, "own_bonds_Å": {"C1–C3": 1.53, "C3–C6": 1.54, "C6–C9": 1.53, "C9–C12": 1.54, "C1–C15": 1.53, "C12–C15": 1.53}, "bader_charge_e": -0.9, "bader_charges_e": {"C1": -0.57, "C3": 0.04, "C6": 0.05, "C9": 0.05, "C12": 0.04, "C15": -0.19}, "work_function_eV": {"clean": 4.92, "with_it": 4.3}, "d_band_centre_of_the_bonded_atoms_when_clean_eV": -0.32, "largest_move_of_a_slab_atom_Å": 0.15, "wavenumbers_cm-1": "559i 43 78 95 174 199 280 310 327 441 455 482 572 650 787 820 854 865 904 939 972 1013 1018 1051 1059 1065 1161 1165 1226 1235 1249 1284 1294 1301 1318 1329 1423 1425 1432 1442 1665 2861 2897 2909 2912 2916 2929 2949 2950 2961 2966", "structure_Å": "C1 0.00 0.00 1.72; H2 -1.06 0.33 1.63; C3 0.49 0.39 3.12; H4 0.49 1.49 3.23; H5 1.53 0.05 3.26; C6 -0.43 -0.26 4.16; H7 -0.07 -0.04 5.18; H8 -1.43 0.20 4.08; C9 -0.55 -1.77 3.96; H10 -1.27 -2.20 4.69; H11 0.42 -2.25 4.18; C12 -0.98 -2.15 2.53; H13 -1.00 -3.25 2.42; H14 -2.00 -1.79 2.33; C15 0.01 -1.52 1.54; H16 -0.74 -2.47 0.38; H17 1.00 -1.94 1.76; Si(s) 0.74 0.83 0.12; Mo(s) 0.21 -1.61 -0.87; Mo(s) -1.66 -3.58 -1.00"}}, "run_times": ["a search for a fragment's poses with the learned potential PET-MAD (71 atoms): 522 s on 16 vCPUs (AMD EPYC).", "a search for a step's saddles with the learned potential PET-MAD (71 atoms): 1,142 s on 16 vCPUs (Intel Xeon).", "rev-vdW-DF2 search for a saddle and its ends in our DFT code, with the learned potential PET-MAD choosing the steps, 2 runs (71 atoms): 490 to 1,638 s each on 16 vCPUs (Intel Xeon).", "rev-vdW-DF2 relaxation of a slab in our DFT code (54 atoms): 20 s on 16 vCPUs (AMD EPYC).", "rev-vdW-DF2 single point on a slab in our DFT code, with a search for lower electronic states, 3 runs (54 to 71 atoms): 17 to 192 s each on 16 vCPUs (AMD EPYC, Intel Xeon).", "r²SCAN+rVV10 single point on a slab in our DFT code, with a search for lower electronic states, 2 runs (54 to 71 atoms): 51 to 110 s each on 16 vCPUs (AMD EPYC, Intel Xeon).", "optB88-vdW single point on a slab in our DFT code, with a search for lower electronic states, 2 runs (54 to 71 atoms): 28 to 41 s each on 16 vCPUs (AMD EPYC, Intel Xeon).", "RPBE single point on a slab in our DFT code, with a search for lower electronic states, 2 runs (54 to 71 atoms): 28 to 41 s each on 16 vCPUs (AMD EPYC, Intel Xeon).", "searches for saddles and their ends with a learned potential, and not DFT (71 atoms): 29 s on one shared H100.", "rev-vdW-DF2 force constants of an adsorbate by finite differences in our DFT code, 3 runs (71 atoms): 246 to 1,132 s each on 16 vCPUs (AMD EPYC, Intel Xeon)."]}